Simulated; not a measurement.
{"material": "amorphous SiO₂/largely crystalline HfO₂ with an oxide layer of 50% La and 50% Zr, at 3.6×10¹⁴ cations/cm²", "family": "thinner and thicker dipole layers between amorphous silica and largely crystalline hafnia", "design": {"dopant": "La", "codopant": "Zr", "share": 50, "cations": 4}, "added_cations_1e14_per_cm2": {"La": 1.81, "Zr": 1.81}, "method": "Learned potentials made this structure. NEP89 quenched the two films, and PET-MAD relaxed them, and then, with every mass set to 25 u, melted the middle of the stack at 5000 K, held it at 3200 K for 4.5 ps, cooled it to 1400 K in 9 ps and then to 100 K, and relaxed it. r²SCAN at 500 eV (PAW, Γ point, dipole correction) then relaxed it for up to 12 steps, towards 0.12 eV/Å. Atoms tagged 0 stayed where the potentials put them, and those tagged 2 moved as one body. The undoped stacks' and crystalline oxides' values were calculated beforehand in the DFT code, with the same PAW files. A threshold shift is the vacuum step of a blank, which is the same stack with a layer of HfO₂, less this stack's. The blank's layer has as many cations as this one. What HSE06 adds to the blank is taken from a blank with eight. No cell was tested for whether bonds still join the silica to the hafnia.", "check_against_measurements": "At this dose the method failed its check. With La, Al and Y, mean shifts from the blank were 0.165 V off, where predicting no shift gives 0.166, though the three came out in the measured order. From the stack with no layer, which wasn't the check's zero, they were 0.05 V off. The measured values were interpolated or scaled from other doses, and the other elements and quantities are unchecked at this one. Measured with La alone, in other stacks: −55 mV for each 10¹⁴/cm² (Suarez-Segovia et al., IEEE Electron Device Letters), and −0.35 V from a cap of unknown dose (Sato et al., VLSI Symposium 2008). No measured shift was compared for Zr.", "limits": "There is no silicon channel, gate metal or fixed charge, and the layer was put at the interface by hand. The potentials have no explicit long-range electrostatics. PET-MAD's energies favour large dipoles more than r²SCAN's do, so it probably exaggerates differences between layers. The slab's free faces can set its gap. The melt's height is fixed by an assumed volume for each oxide, which the added thickness mostly repeats.", "note": "This is one small glass. Its step scatters from glass to glass by 0.6 to 1.2 V, depending on the layer, so only the mean of many is a prediction. A state's shares are as the DFT code divides it among the atoms, and another division would give other shares.", "zero_of_the_shifts": "The blank only adds HfO₂ to HfO₂, which should shift nothing, yet its vacuum step lies 0.21 ± 0.05 V from that of the stack with no layer, for an unknown cause. So the zero of these shifts is unsure by about that much, and those from the blank were mostly more negative than the measured ones.", "threshold_shift_of_all_cells_V": {"mean": -0.257, "standard_error": 0.071, "cells": 127, "mean_from_the_stack_with_no_layer": -0.046}, "r2SCAN": {"vacuum_step_hafnia_less_silica_eV": -0.663, "slab_gap_eV": 4.328, "highest_filled_state_shares": {"Si": 0.0, "O": 0.94, "Hf": 0.06, "La": 0.0, "Zr": 0.0}, "lowest_empty_state_shares": {"Si": 0.0, "O": 0.4, "Hf": 0.6, "La": 0.0, "Zr": 0.0}, "threshold_shift_V": -1.276, "largest_force_left_eV_per_angstrom": 0.117, "dopants": {"La": {"effective_coordination_number": 5.03, "oxygen_bond_angstrom": 2.37, "share_of_its_oxygens_on_Si": 0.27, "share_of_its_oxygens_on_Hf": 0.82}, "Zr": {"effective_coordination_number": 4.07, "oxygen_bond_angstrom": 1.985, "share_of_its_oxygens_on_Si": 0.56, "share_of_its_oxygens_on_Hf": 0.44}}, "Si_O_Si_bridges": 41, "oxygens_on_one_Si": 14, "O_O_bonds": 0}, "structure_from_the_learned_potentials": {"cell_angstrom": [10.5, 10.5, 28.0], "elements": "Si O O Si O O O O O O O O O O Si O O O O Si O Si O Si O O O Si O O Si O Si Si O O O O O Si O O Si Si Si Si Si O O O O O O Si Si O O O Si Si Si Si O O O O O O Si Si O O O O O Hf O O Hf Hf O O O Hf Hf O Hf O Hf O O Hf O O O O O O O O O O Hf Hf O Hf O Hf Hf Hf O O Hf O O O O O O O O Hf O O O O O O Hf O O Hf O Hf Hf O Hf O Hf Hf Hf O O O O La O O O O O La O Zr Zr", "tags": "01100000110010110111111101010010011001101110101111100110110000110000011012222112121222122211122222122121112111112111221112112121122211112221212211111111111", "positions_angstrom": [[5.218, 5.362, 8.002], [0.914, 5.919, 11.695], [8.32, 3.649, 9.375], [4.324, 3.213, 6.113], [1.137, 1.319, 5.929], [6.629, 0.207, 6.132], [0.399, 10.289, 8.083], [4.559, 6.758, 7.443], [2.144, 0.607, 12.703], [4.575, 2.424, 15.267], [2.836, 3.386, 5.471], [2.194, 7.564, 6.659], [0.802, 8.052, 9.932], [7.838, 1.337, 8.249], [1.81, 3.241, 9.396], [9.441, 5.998, 10.065], [4.456, 1.588, 6.242], [9.062, 9.289, 9.768], [5.506, 9.031, 10.338], [9.538, 1.315, 12.336], [5.179, 5.535, 9.597], [4.414, 9.8, 9.44], [3.04, 4.148, 9.954], [8.224, 1.07, 15.256], [0.028, 6.51, 5.511], [5.082, 9.827, 12.884], [10.154, 7.907, 7.664], [0.019, 6.965, 10.85], [5.563, 3.87, 5.237], [4.366, 4.037, 7.536], [2.756, 1.165, 11.352], [4.326, 9.26, 6.291], [7.028, 4.199, 5.939], [9.511, 4.699, 9.074], [9.582, 7.789, 11.895], [3.38, 8.829, 8.655], [7.637, 2.713, 6.147], [5.448, 4.152, 11.661], [3.944, 2.201, 11.696], [1.472, 2.885, 6.208], [3.417, 0.059, 10.406], [7.519, 9.49, 11.933], [5.963, 8.931, 11.902], [0.607, 7.782, 6.341], [4.616, 4.037, 15.384], [0.201, 0.11, 6.462], [8.99, 9.232, 11.405], [3.563, 5.795, 11.929], [10.071, 10.301, 12.006], [9.142, 1.046, 13.915], [6.137, 1.837, 13.021], [1.792, 2.91, 7.799], [9.182, 0.542, 6.15], [4.252, 4.902, 10.789], [7.77, 2.128, 9.696], [9.522, 5.233, 7.56], [6.26, 2.121, 10.286], [1.722, 1.938, 10.333], [10.381, 8.952, 8.896], [7.81, 1.194, 6.647], [5.103, 0.162, 6.683], [3.623, 8.076, 7.23], [0.385, 4.021, 9.633], [8.634, 1.598, 10.989], [5.194, 0.178, 8.291], [0.514, 9.245, 5.627], [6.644, 5.122, 7.234], [0.252, 3.848, 5.735], [9.777, 5.136, 5.973], [5.534, 2.507, 11.722], [8.313, 5.295, 16.585], [8.309, 4.967, 5.251], [7.212, 10.034, 19.059], [5.423, 8.517, 20.938], [5.424, 5.798, 20.754], [1.926, 7.053, 22.335], [1.925, 5.799, 20.754], [6.816, 2.073, 18.292], [9.236, 5.558, 18.512], [5.421, 1.797, 22.327], [5.219, 7.522, 17.59], [3.671, 0.504, 22.692], [1.822, 10.0, 17.06], [7.172, 9.635, 21.224], [0.173, 4.39, 21.241], [1.92, 3.272, 20.945], [3.702, 9.007, 17.143], [7.169, 2.944, 22.761], [8.92, 1.797, 22.33], [8.922, 3.276, 20.948], [8.952, 7.503, 17.592], [5.285, 0.893, 18.709], [0.305, 4.474, 19.223], [7.172, 8.199, 22.757], [1.916, 0.549, 20.74], [8.927, 5.803, 20.76], [8.919, 0.55, 20.741], [1.925, 8.519, 20.937], [0.387, 5.746, 17.025], [0.17, 2.944, 22.763], [5.421, 0.546, 20.74], [5.244, 4.428, 16.938], [3.672, 4.387, 21.234], [1.911, 0.789, 18.674], [8.891, 3.33, 18.103], [7.266, 3.643, 17.016], [3.674, 8.201, 22.756], [1.732, 5.759, 18.632], [5.176, 0.616, 14.431], [8.951, 1.355, 18.631], [10.49, 2.609, 12.464], [3.589, 4.947, 19.066], [5.424, 7.051, 22.336], [3.572, 1.876, 18.518], [2.368, 7.492, 17.665], [3.718, 9.805, 15.224], [7.169, 0.503, 22.696], [3.676, 5.756, 22.709], [3.669, 9.79, 19.064], [10.478, 8.301, 15.686], [0.338, 1.871, 18.579], [3.674, 9.636, 21.22], [5.314, 10.308, 17.063], [5.794, 4.746, 14.516], [7.174, 5.756, 22.714], [2.262, 7.669, 13.962], [8.924, 8.522, 20.946], [0.112, 9.846, 19.066], [0.422, 8.377, 17.737], [5.423, 3.271, 20.942], [0.181, 5.756, 22.717], [1.919, 1.797, 22.328], [7.107, 5.018, 18.96], [5.293, 5.777, 18.532], [9.651, 6.463, 15.54], [7.696, 2.562, 15.451], [0.174, 9.637, 21.222], [0.168, 0.502, 22.697], [8.926, 7.054, 22.342], [10.079, 4.501, 12.427], [7.172, 4.39, 21.239], [0.238, 5.31, 14.118], [3.67, 2.945, 22.757], [0.178, 8.2, 22.756], [6.008, 7.37, 12.314], [1.525, 9.764, 14.397], [3.245, 4.814, 14.992], [0.272, 7.034, 19.23], [7.973, 6.944, 14.507], [8.881, 0.531, 16.686], [8.216, 4.742, 12.484], [7.266, 8.95, 17.02], [7.003, 0.004, 15.029], [2.344, 5.89, 13.519], [6.824, 5.896, 13.319]]}, "structure_after_r2SCAN": {"cell_angstrom": [10.5, 10.5, 28.0], "elements": "Si O O Si O O O O O O O O O O Si O O O O Si O Si O Si O O O Si O O Si O Si Si O O O O O Si O O Si Si Si Si Si O O O O O O Si Si O O O Si Si Si Si O O O O O O Si Si O O O O O Hf O O Hf Hf O O O Hf Hf O Hf O Hf O O Hf O O O O O O O O O O Hf Hf O Hf O Hf Hf Hf O O Hf O O O O O O O O Hf O O O O O O Hf O O Hf O Hf Hf O Hf O Hf Hf Hf O O O O La O O O O O La O Zr Zr", "tags": "01100000110010110111111101010010011001101110101111100110110000110000011012222112121222122211122222122121112111112111221112112121122211112221212211111111111", "positions_angstrom": [[5.218, 5.362, 8.002], [0.955, 5.895, 11.56], [8.279, 3.679, 9.341], [4.324, 3.213, 6.113], [1.137, 1.319, 5.929], [6.629, 0.207, 6.132], [0.399, 10.289, 8.083], [4.559, 6.758, 7.443], [2.16, 0.759, 12.659], [4.448, 2.479, 15.145], [2.836, 3.386, 5.471], [2.194, 7.564, 6.659], [0.843, 8.075, 9.897], [7.838, 1.337, 8.249], [1.784, 3.271, 9.379], [9.435, 6.013, 10.059], [4.456, 1.588, 6.242], [9.045, 9.241, 9.75], [5.558, 9.074, 10.294], [9.548, 1.334, 12.228], [5.174, 5.533, 9.589], [4.421, 9.802, 9.436], [2.973, 4.234, 9.922], [8.173, 1.158, 15.077], [0.028, 6.51, 5.511], [5.114, 9.777, 12.865], [10.154, 7.907, 7.664], [0.062, 6.981, 10.8], [5.563, 3.87, 5.237], [4.366, 4.037, 7.536], [2.763, 1.217, 11.279], [4.326, 9.26, 6.291], [7.028, 4.199, 5.939], [9.479, 4.711, 9.063], [9.667, 7.799, 11.878], [3.38, 8.829, 8.655], [7.637, 2.713, 6.147], [5.411, 4.211, 11.663], [3.91, 2.314, 11.532], [1.472, 2.885, 6.208], [3.433, 0.054, 10.416], [7.549, 9.433, 11.946], [5.981, 8.903, 11.863], [0.607, 7.782, 6.341], [4.496, 4.087, 15.258], [0.201, 0.11, 6.462], [9.006, 9.212, 11.387], [3.552, 5.879, 11.892], [10.102, 10.321, 11.9], [9.168, 1.038, 13.795], [6.04, 1.841, 12.957], [1.792, 2.91, 7.799], [9.182, 0.542, 6.15], [4.202, 4.953, 10.77], [7.739, 2.158, 9.662], [9.522, 5.233, 7.56], [6.234, 2.203, 10.236], [1.712, 1.932, 10.249], [10.381, 8.952, 8.896], [7.81, 1.194, 6.647], [5.103, 0.162, 6.683], [3.623, 8.076, 7.23], [0.33, 4.002, 9.644], [8.608, 1.585, 10.918], [5.194, 0.178, 8.291], [0.514, 9.245, 5.627], [6.644, 5.122, 7.234], [0.252, 3.848, 5.735], [9.777, 5.136, 5.973], [5.496, 2.556, 11.668], [8.131, 5.512, 16.292], [8.309, 4.967, 5.251], [6.958, 10.247, 18.785], [5.242, 8.81, 20.646], [5.243, 6.091, 20.462], [1.746, 7.346, 22.043], [1.744, 6.092, 20.462], [6.678, 2.273, 17.948], [9.042, 5.757, 18.226], [5.24, 2.09, 22.035], [5.044, 7.704, 17.322], [3.49, 0.797, 22.4], [1.643, 10.218, 16.781], [6.991, 9.928, 20.932], [-0.008, 4.683, 20.949], [1.74, 3.565, 20.653], [3.521, 9.164, 16.897], [6.989, 3.238, 22.469], [8.739, 2.09, 22.037], [8.742, 3.569, 20.656], [8.771, 7.69, 17.33], [5.141, 1.118, 18.384], [0.126, 4.721, 18.946], [6.991, 8.492, 22.465], [1.736, 0.842, 20.448], [8.746, 6.096, 20.468], [8.739, 0.843, 20.448], [1.744, 8.812, 20.645], [0.213, 5.927, 16.738], [-0.01, 3.237, 22.471], [5.24, 0.839, 20.447], [5.07, 4.529, 16.793], [3.492, 4.68, 20.942], [1.762, 1.04, 18.37], [8.724, 3.569, 17.792], [7.118, 3.837, 16.651], [3.494, 8.494, 22.464], [1.544, 5.999, 18.342], [5.055, 0.624, 14.392], [8.839, 1.617, 18.361], [10.497, 2.626, 12.348], [3.401, 5.202, 18.8], [5.243, 7.344, 22.044], [3.428, 2.101, 18.205], [2.152, 7.714, 17.343], [3.527, 9.82, 14.986], [6.989, 0.796, 22.404], [3.495, 6.049, 22.416], [3.519, 10.033, 18.766], [10.233, 8.487, 15.424], [0.216, 2.143, 18.244], [3.493, 9.929, 20.928], [5.129, 10.551, 16.678], [5.798, 4.703, 14.478], [6.993, 6.049, 22.422], [2.014, 7.728, 13.809], [8.743, 8.815, 20.654], [-0.071, 10.12, 18.791], [0.212, 8.632, 17.467], [5.242, 3.564, 20.65], [0.0, 6.05, 22.425], [1.739, 2.09, 22.036], [6.949, 5.238, 18.7], [5.13, 5.962, 18.276], [9.522, 6.599, 15.237], [7.698, 2.672, 15.188], [-0.006, 9.93, 20.93], [-0.013, 0.796, 22.405], [8.745, 7.347, 22.05], [10.022, 4.496, 12.224], [6.992, 4.683, 20.947], [0.115, 5.35, 13.909], [3.49, 3.238, 22.465], [-0.003, 8.493, 22.464], [5.964, 7.314, 12.128], [1.315, 9.874, 14.217], [3.164, 4.895, 14.848], [0.103, 7.286, 18.929], [7.883, 6.928, 14.123], [8.816, 0.655, 16.513], [8.151, 4.616, 12.283], [7.092, 9.101, 16.817], [6.965, 0.091, 14.864], [2.217, 5.954, 13.402], [6.72, 5.772, 13.078]]}, "run_times": ["melt and quench of 2 cells with the learned potential PET-MAD, 64 runs (155 atoms): 3,767 to 5,596 s each on 4 vCPUs (AMD EPYC, Intel Xeon).", "r²SCAN relaxation, 128 runs (155 atoms): 109 to 782 s each on 16 vCPUs (AMD EPYC, Intel Xeon).", "HSE06 single point, 3 runs (155 atoms): 532 to 714 s each on 16 vCPUs (AMD EPYC, Intel Xeon)."]}